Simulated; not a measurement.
{"material": "amorphous SiO₂/largely crystalline HfO₂ with an oxide layer of 75% V and 25% Ca", "family": "dipole layers between amorphous silica and largely crystalline hafnia", "design": {"dopant": "Ca", "codopant": "V", "share": 75}, "added_cations_1e14_per_cm2": {"Ca": 1.81, "V": 5.44}, "method": "Learned potentials made this structure. NEP89 quenched the two films, and PET-MAD relaxed them, and then, with every mass set to 25 u, melted the middle of the stack at 5000 K, held it at 3200 K for 4.5 ps, cooled it to 1400 K in 9 ps and then to 100 K, and relaxed it. r²SCAN at 500 eV (PAW, Γ point, dipole correction) then relaxed it for up to 12 steps, towards 0.12 eV/Å. Atoms tagged 0 stayed where the potentials put them, and those tagged 2 moved as one body. The undoped stacks' and crystalline oxides' values were calculated beforehand in the DFT code, with the same PAW files. A threshold shift is the vacuum step of a blank, which is the same stack with a layer of HfO₂, less this stack's.", "check_against_measurements": "This method missed its check: for six elements, differences between mean shifts were 0.32 V off, where 0.25 was allowed and predicting no change gives 0.44. That supports a large change's direction, and not its size. The other quantities are unchecked. No measured shift was compared for Ca. No measured shift was compared for V.", "limits": "There is no silicon channel, gate metal or fixed charge, and the layer was put at the interface by hand. The potentials have no explicit long-range electrostatics. PET-MAD's energies favour large dipoles more than r²SCAN's do, so it probably exaggerates differences between layers. The slab's free faces can set its gap. The melt's height is fixed by an assumed volume for each oxide, which the added thickness mostly repeats.", "note": "This is one small glass. Its step scatters from glass to glass by 0.6 to 1.2 V, depending on the layer, so only the mean of many is a prediction. A state's shares are as the DFT code divides it among the atoms, and another division would give other shares.", "zero_of_the_shifts": "The blank only adds HfO₂ to HfO₂, which should shift nothing, yet its vacuum step lies 0.26 ± 0.05 V from that of the stack with no layer, for an unknown cause. So the zero of these shifts is unsure by about that much, and those from the blank were mostly more negative than the measured ones.", "threshold_shift_of_all_cells_V": {"mean": -0.392, "standard_error": 0.072, "cells": 125, "mean_from_the_stack_with_no_layer": -0.116}, "r2SCAN": {"vacuum_step_hafnia_less_silica_eV": -1.323, "slab_gap_eV": 2.045, "highest_filled_state_shares": {"Si": 0.0, "O": 0.96, "Hf": 0.04, "Ca": 0.0, "V": 0.0}, "lowest_empty_state_shares": {"Si": 0.01, "O": 0.27, "Hf": 0.01, "Ca": 0.0, "V": 0.71}, "threshold_shift_V": -0.371, "largest_force_left_eV_per_angstrom": 0.119, "dopants": {"Ca": {"effective_coordination_number": 4.69, "oxygen_bond_angstrom": 2.342, "share_of_its_oxygens_on_Si": 0.36, "share_of_its_oxygens_on_Hf": 0.27}, "V": {"effective_coordination_number": 3.86, "oxygen_bond_angstrom": 1.725, "share_of_its_oxygens_on_Si": 0.35, "share_of_its_oxygens_on_Hf": 0.35}}, "Si_O_Si_bridges": 43, "oxygens_on_one_Si": 10, "O_O_bonds": 0}, "structure_from_the_learned_potentials": {"cell_angstrom": [10.5, 10.5, 30.0], "elements": "Si O O O O O Si O O O O O Si Si O Si O O O Si O O O Si O Si Si Si O O Si Si O Si Si Si O O O Si Si O Si O O Si O O O O O Si O Si O O O O Si O Si O Si O O O O O O O O O O O O O O O Hf Hf O O O O O Hf Hf Hf Hf O O O O O O O Hf O Hf Hf O Hf O Hf Hf O O O O O Hf O O O O O O Hf O O O Hf O O Hf Hf O Hf O O Hf O Hf Hf O Hf O O O O O O Hf Hf O O O O Ca V O O V O O O O V O V O O O Ca V O O V O", "tags": "1101111100111111100001001000011101100010000010000010101010100010111001111112221212212121112122112122222122211121121221121211111222122122111222111111111111111111111111111", "positions_angstrom": [[9.993, 3.186, 11.48], [1.012, 6.805, 12.267], [5.498, 1.942, 7.944], [5.736, 8.403, 12.036], [4.563, 3.063, 16.469], [3.856, 7.684, 10.09], [2.63, 6.819, 9.554], [6.218, 5.585, 20.139], [8.62, 5.064, 6.845], [3.021, 6.167, 8.151], [2.277, 1.191, 12.109], [4.63, 7.679, 16.199], [4.919, 8.739, 10.637], [4.585, 4.684, 16.41], [2.339, 4.789, 13.109], [5.837, 6.913, 12.749], [6.76, 9.242, 15.87], [2.45, 4.68, 5.942], [6.457, 4.384, 8.174], [3.416, 8.642, 6.406], [3.221, 0.674, 7.584], [8.109, 5.752, 9.479], [1.993, 8.897, 7.202], [6.089, 3.212, 7.122], [9.803, 8.629, 13.104], [8.752, 9.887, 7.467], [2.376, 6.126, 6.636], [6.188, 8.374, 7.957], [5.011, 3.895, 6.119], [3.796, 1.844, 10.067], [1.591, 5.364, 11.788], [3.81, 1.036, 11.495], [9.232, 0.253, 6.167], [8.051, 5.481, 11.081], [10.021, 7.071, 12.824], [0.744, 7.982, 7.728], [3.233, 3.182, 7.937], [9.786, 8.64, 7.639], [1.202, 7.594, 9.27], [7.53, 5.58, 7.961], [8.826, 3.444, 6.746], [0.48, 1.343, 7.785], [0.002, 1.269, 6.225], [3.533, 9.895, 5.375], [2.591, 5.598, 10.582], [3.462, 3.5, 6.338], [7.404, 2.807, 6.274], [4.726, 8.61, 7.339], [8.807, 0.345, 8.786], [3.287, 2.171, 5.431], [4.271, 6.495, 12.795], [3.953, 1.818, 8.486], [0.071, 2.546, 12.863], [2.821, 0.724, 5.978], [0.5, 4.393, 11.155], [9.991, 2.781, 5.818], [4.93, 1.354, 12.549], [9.069, 2.975, 8.288], [3.368, 5.757, 13.894], [6.768, 6.92, 7.538], [9.789, 1.638, 8.845], [0.836, 6.633, 6.798], [1.358, 1.664, 13.349], [7.237, 9.408, 7.293], [4.024, 10.018, 10.926], [10.126, 1.991, 10.381], [8.538, 3.95, 11.474], [3.229, 7.18, 5.725], [1.272, 0.677, 5.464], [9.025, 6.614, 11.667], [4.375, 4.94, 14.829], [6.106, 8.75, 9.527], [1.072, 5.221, 20.692], [9.056, 5.244, 20.965], [8.953, 1.785, 20.991], [10.089, 5.32, 24.576], [2.032, 5.326, 24.615], [7.6, 3.578, 22.807], [2.526, 1.757, 19.23], [0.884, 0.07, 24.195], [2.431, 1.538, 17.096], [10.127, 3.57, 22.618], [2.034, 8.82, 24.615], [9.249, 3.157, 18.888], [4.834, 5.332, 24.556], [10.351, 0.055, 20.483], [3.465, 8.825, 23.08], [10.336, 3.607, 20.541], [2.514, 5.366, 19.25], [3.688, 8.84, 20.961], [4.836, 1.831, 24.558], [8.778, 7.075, 19.055], [10.126, 7.072, 22.619], [4.875, 7.077, 22.598], [1.011, 1.871, 20.595], [6.242, 1.871, 20.782], [8.717, 5.328, 23.103], [0.923, 8.789, 20.726], [8.717, 1.828, 23.102], [0.885, 7.073, 24.197], [7.602, 7.08, 22.807], [6.125, 0.08, 24.19], [4.834, 8.829, 24.554], [2.376, 8.807, 19.308], [0.886, 3.572, 24.197], [2.346, 0.072, 22.797], [4.874, 3.575, 22.602], [6.528, 0.16, 18.935], [3.731, 7.153, 18.976], [3.77, 5.369, 20.928], [6.127, 3.579, 24.19], [10.168, 2.128, 16.667], [6.24, 8.755, 20.574], [7.274, 5.33, 24.62], [3.748, 1.798, 20.924], [2.349, 3.575, 22.8], [10.09, 8.828, 24.574], [7.732, 8.917, 19.21], [6.673, 3.519, 18.898], [2.036, 1.821, 24.614], [1.173, 3.692, 18.602], [6.127, 7.08, 24.187], [1.212, 0.02, 18.905], [3.702, 0.047, 19.057], [5.012, 7.145, 20.518], [7.354, 5.576, 18.388], [9.023, 0.058, 18.927], [3.466, 1.824, 23.083], [7.277, 1.831, 24.625], [7.599, 0.081, 22.808], [5.209, 3.639, 20.413], [7.274, 8.831, 24.62], [3.465, 5.327, 23.082], [5.11, 0.107, 20.47], [2.346, 7.075, 22.795], [8.717, 8.83, 23.101], [8.926, 8.864, 20.928], [8.926, 4.887, 17.201], [3.692, 3.559, 19.089], [4.873, 0.078, 22.601], [10.094, 1.822, 24.571], [10.125, 0.068, 22.616], [10.255, 6.964, 20.463], [7.701, 1.802, 19.365], [0.672, 0.426, 14.183], [5.96, 5.324, 16.921], [6.573, 7.579, 18.028], [0.258, 7.204, 16.434], [5.987, 10.439, 13.794], [6.615, 7.658, 16.046], [6.384, 7.163, 14.242], [4.245, 0.55, 15.329], [9.562, 10.07, 14.091], [9.755, 6.126, 14.129], [9.385, 9.654, 15.657], [2.359, 8.673, 17.11], [8.221, 0.38, 13.59], [9.827, 6.046, 15.896], [2.321, 2.37, 14.48], [10.317, 3.59, 17.354], [0.477, 4.612, 16.079], [3.259, 5.464, 17.114], [2.556, 6.853, 14.843], [0.68, 10.499, 16.7], [3.084, 7.273, 16.472], [6.619, 5.84, 11.801], [8.185, 6.981, 16.113], [3.438, 1.888, 15.762], [1.235, 7.002, 18.986]]}, "structure_after_r2SCAN": {"cell_angstrom": [10.5, 10.5, 30.0], "elements": "Si O O O O O Si O O O O O Si Si O Si O O O Si O O O Si O Si Si Si O O Si Si O Si Si Si O O O Si Si O Si O O Si O O O O O Si O Si O O O O Si O Si O Si O O O O O O O O O O O O O O O Hf Hf O O O O O Hf Hf Hf Hf O O O O O O O Hf O Hf Hf O Hf O Hf Hf O O O O O Hf O O O O O O Hf O O O Hf O O Hf Hf O Hf O O Hf O Hf Hf O Hf O O O O O O Hf Hf O O O O Ca V O O V O O O O V O V O O O Ca V O O V O", "tags": "1101111100111111100001001000011101100010000010000010101010100010111001111112221212212121112122112122222122211121121221121211111222122122111222111111111111111111111111111", "positions_angstrom": [[10.044, 3.062, 11.459], [0.952, 6.584, 12.35], [5.498, 1.942, 7.944], [5.79, 8.032, 12.028], [4.705, 2.404, 16.224], [3.716, 7.858, 10.132], [2.608, 6.846, 9.551], [6.395, 4.959, 19.937], [8.62, 5.064, 6.845], [3.021, 6.167, 8.151], [2.28, 0.992, 12.013], [4.772, 7.081, 16.096], [4.988, 8.625, 10.721], [4.714, 4.034, 16.218], [2.371, 4.467, 12.955], [5.856, 6.525, 12.7], [6.895, 8.651, 15.732], [2.45, 4.68, 5.942], [6.457, 4.384, 8.174], [3.416, 8.642, 6.406], [3.221, 0.674, 7.584], [8.158, 5.688, 9.462], [1.993, 8.897, 7.202], [6.089, 3.212, 7.122], [9.668, 8.219, 13.394], [8.752, 9.887, 7.467], [2.376, 6.126, 6.636], [6.188, 8.374, 7.957], [5.011, 3.895, 6.119], [3.841, 1.678, 10.058], [1.604, 5.226, 11.748], [3.864, 1.052, 11.56], [9.232, 0.253, 6.167], [8.033, 5.274, 11.028], [9.95, 6.72, 12.934], [0.744, 7.982, 7.728], [3.233, 3.182, 7.937], [9.786, 8.64, 7.639], [1.17, 7.582, 9.268], [7.53, 5.58, 7.961], [8.826, 3.444, 6.746], [0.48, 1.343, 7.785], [0.002, 1.269, 6.225], [3.533, 9.895, 5.375], [2.603, 5.631, 10.582], [3.462, 3.5, 6.338], [7.404, 2.807, 6.274], [4.726, 8.61, 7.339], [8.807, 0.345, 8.786], [3.287, 2.171, 5.431], [4.282, 6.202, 12.863], [3.953, 1.818, 8.486], [0.111, 2.408, 12.838], [2.821, 0.724, 5.978], [0.533, 4.263, 11.062], [9.991, 2.781, 5.818], [4.825, 1.62, 12.663], [9.069, 2.975, 8.288], [3.425, 5.284, 13.864], [6.768, 6.92, 7.538], [9.789, 1.638, 8.845], [0.836, 6.633, 6.798], [1.324, 1.395, 13.258], [7.237, 9.408, 7.293], [4.484, 10.023, 11.32], [10.191, 1.878, 10.37], [8.567, 3.761, 11.409], [3.229, 7.18, 5.725], [1.272, 0.677, 5.464], [8.925, 6.388, 11.76], [4.447, 4.344, 14.651], [6.103, 8.661, 9.547], [1.249, 4.569, 20.523], [9.232, 4.579, 20.751], [9.125, 1.141, 20.789], [10.279, 4.668, 24.38], [2.222, 4.674, 24.419], [7.79, 2.926, 22.611], [2.709, 1.122, 19.081], [1.074, -0.581, 24.0], [2.589, 0.891, 16.932], [10.316, 2.918, 22.422], [2.223, 8.168, 24.419], [9.508, 2.416, 18.652], [5.023, 4.68, 24.361], [10.51, -0.58, 20.302], [3.654, 8.173, 22.885], [10.516, 2.951, 20.352], [2.684, 4.696, 19.086], [3.866, 8.171, 20.763], [5.025, 1.18, 24.363], [8.931, 6.448, 18.874], [10.316, 6.42, 22.423], [5.065, 6.425, 22.402], [1.199, 1.229, 20.444], [6.427, 1.246, 20.572], [8.907, 4.676, 22.907], [1.084, 8.143, 20.549], [8.906, 1.176, 22.907], [1.074, 6.421, 24.002], [7.792, 6.428, 22.612], [6.315, -0.572, 23.994], [5.024, 8.178, 24.359], [2.534, 8.192, 19.161], [1.075, 2.92, 24.002], [2.536, -0.58, 22.601], [5.064, 2.923, 22.406], [6.699, -0.481, 18.756], [3.876, 6.54, 18.702], [3.96, 4.764, 20.717], [6.316, 2.927, 23.994], [10.479, 1.668, 16.328], [6.419, 8.134, 20.44], [7.464, 4.678, 24.424], [3.932, 1.143, 20.749], [2.538, 2.923, 22.604], [10.279, 8.176, 24.379], [7.89, 8.278, 19.05], [6.913, 2.905, 18.711], [2.226, 1.17, 24.419], [1.399, 3.037, 18.452], [6.316, 6.428, 23.991], [1.378, -0.599, 18.749], [3.872, -0.594, 18.888], [5.199, 6.529, 20.274], [7.505, 4.975, 18.149], [9.203, -0.602, 18.732], [3.655, 1.173, 22.887], [7.466, 1.179, 24.429], [7.788, -0.57, 22.613], [5.434, 3.027, 20.221], [7.464, 8.179, 24.425], [3.654, 4.675, 22.887], [5.296, -0.52, 20.286], [2.535, 6.423, 22.6], [8.906, 8.179, 22.905], [9.103, 8.223, 20.742], [9.116, 4.239, 17.071], [3.916, 2.899, 18.92], [5.063, -0.574, 22.406], [10.284, 1.17, 24.375], [10.314, -0.584, 22.42], [10.422, 6.311, 20.268], [7.884, 1.157, 19.151], [0.604, 0.078, 13.908], [6.088, 4.655, 16.732], [6.61, 6.977, 17.957], [0.191, 6.928, 16.305], [5.902, 10.355, 13.435], [6.698, 7.087, 15.932], [6.547, 6.576, 14.151], [4.172, -0.054, 14.983], [9.457, 9.837, 14.042], [9.778, 5.608, 14.114], [9.268, 9.671, 15.653], [2.506, 8.107, 17.0], [8.153, 0.109, 13.389], [9.953, 5.583, 15.873], [2.286, 1.973, 14.455], [10.546, 3.028, 17.188], [0.723, 4.289, 16.099], [3.43, 4.77, 16.993], [2.618, 6.238, 14.942], [0.8, 9.853, 16.578], [3.262, 6.664, 16.528], [6.535, 5.49, 11.642], [8.21, 6.27, 16.186], [3.492, 1.309, 15.559], [1.402, 6.34, 18.795]]}, "run_times": ["melt and quench of 2 cells with the learned potential PET-MAD, 64 runs (169 atoms): 3,159 to 12,857 s each on 4 vCPUs (AMD EPYC, Intel Xeon).", "r²SCAN relaxation, 128 runs (169 atoms): 112 to 1,063 s each on 16 vCPUs (AMD EPYC, Intel Xeon).", "HSE06 single point, 4 runs (169 atoms): 953 to 1,256 s each on 16 vCPUs (AMD EPYC, Intel Xeon)."]}